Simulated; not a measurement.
{"formula": "C6H4O2N2", "space_group": "P-1", "property": "band gap under pressure", "method": {"name": "r²SCAN+rVV10, from cells of slightly less and more volume with the shape and atoms relaxed, at 0 K", "program": "dft", "known_error": "In our tests of r²SCAN on nine mostly stiff crystals without moments, the gap's dE/d ln V was on average 1.0 eV from the measured one and its dE/dP 7 meV per GPa, though a soft crystal's error per GPa can be many times that."}, "notes": ["Its molecules, chains or layers are only weakly bound to one another, so the modulus, and any slope per GPa, is rough.", "The remaining notes are on the crystal's structure and ground state.", "In a crystal of molecules, the gap in r²SCAN+rVV10 was typically 35 to 45% narrower than by G₀W₀ in our tests."], "caution": "Some of these results are doubtful; see the notes after them.", "values": {"gap_slope_with_pressure_meV_per_GPa": -44.3, "gap_slope_with_log_volume_eV": 0.51, "least_direct_gap_slope_with_log_volume_eV": 0.38, "hydrostatic_bulk_modulus_GPa": 11.4}, "structure": {"cell": {"a": 6.554, "b": 7.179, "c": 7.492, "alpha": 115.45, "beta": 97.68, "gamma": 110.8}, "sites": [["C", "2i", 0.0403, 0.4051, 0.168], ["C", "2i", 0.1113, 0.965, 0.2312], ["C", "2i", 0.1231, 0.1587, 0.8703], ["C", "2i", 0.2012, 0.7224, 0.9377], ["C", "2i", 0.2031, 0.3496, 0.0775], ["C", "2i", 0.2725, 0.9069, 0.1367], ["H", "2i", 0.1783, 0.1122, 0.3899], ["H", "2i", 0.2435, 0.1146, 0.797], ["H", "2i", 0.3188, 0.6717, 0.8638], ["H", "2i", 0.4561, 1.013, 0.2273], ["O", "2i", 0.1166, 0.7166, 0.5037], ["O", "2i", 0.4034, 0.649, 0.3863], ["N", "2i", 0.1616, 0.5926, 0.36], ["N", "2i", 0.4189, 0.4951, 0.2088]], "relaxed_in": "r²SCAN+rVV10", "starting_structure": "a measured one from the Crystallography Open Database"}, "ground_state": {"method": "r²SCAN+rVV10", "program": "dft", "energy_above_hull_meV_per_atom": 565, "band_gap_eV": 2.01, "magnetic_order": "none"}, "notes_on_the_results": {"notes": ["With 2% less and more volume (steps of 0.02 in ln V), and the shape and atoms relaxed, the pressure changes by +0.25 and −0.21 GPa, which is a bulk modulus of 11.4 GPa. Each 1% of volume changes a by 0.35%, b by 0.35% and c by 0.54%, and the angles too.", "The r²SCAN+rVV10 gap changes by −10 meV when squeezed and by +10 meV when stretched, so dE/d ln V is 0.51 eV and dE/dP is −44.3 meV per GPa.", "The least direct gap changes by −8 meV when squeezed and by +7 meV when stretched, so its dE/d ln V is 0.38 eV and its dE/dP is −33.4 meV per GPa.", "A slope of under 1 eV in the volume is within the method's error, so even its sign is unsure.", "The remaining notes are on the crystal's structure and ground state.", "Another structure of this formula, a measured one (COD 2101803) in space group Fdd2, made of separate C₆H₄O₂N₂ molecules whose atoms are bonded differently, lies 161 meV per atom below the crystal."]}, "run_times": {"this_property": ["r²SCAN+rVV10 relaxation in a fixed cell, 11 runs (28 atoms, 150 k-points): from 13 s (1 step) to 59 s (9 steps) on 16 vCPUs (Intel Xeon), summing to 7.2 min.", "r²SCAN+rVV10 single point with band energies, 3 runs (28 atoms, 36 k-points): from 12 s to 19 s (both of those: bands at 71 k-points) on 16 vCPUs (Intel Xeon), summing to 44 s.", "Together these used 2.1 vCPU-hours."]}}